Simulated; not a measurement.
{"formula": "Pb2UF8", "space_group": "I4/mmm", "property": "magnetic ordering temperature, exchange couplings and magnons", "method": {"name": "r²SCAN+U (U = 1 eV on uranium) fit to collinear orders' energies, with a classical Monte Carlo", "program": "The DFT code and UppASD 6.0.2", "known_error": "Our tests had too few crystals with such spins to give its error."}, "notes": ["These values belong to the calculated collinear order, which may well not be the real one, and another order would have others.", "The couplings are from the energies of collinear orders, with the relaxed crystal held. 6 runs were made, in cells of up to 22 atoms. The k-meshes have 30 to 36 points. The order's distortion, which is averaged out of the structure, is left out of these runs too. It lowers the calculated order, so the model can understate that order's stability and its ordering temperature.", "The remaining notes are on the crystal's structure and ground state.", "The ground state's moments on uranium are the spins alone, without the orbital moments that spin–orbit coupling brings. The real moments on uranium, and their order, may be quite different, or they may vanish.", "An order of f orbitals can distort a crystal far more here than it really does.", "Without spin–orbit coupling, the gap in r²SCAN+U of a compound of Pb, Bi or Po can be far wider than the real one, as it is in PbTe and Bi₂Te₃.", "With spin–orbit coupling a gap in r²SCAN+U is usually too narrow, so it needn't be nearer the real one than the gap without.", "r²SCAN+U can choose the wrong magnetic order, or give one to a crystal that really has none."], "caution": "The crystal's structure or ground state is in some doubt; see the notes after the results.", "values": {"curie_temperature_K": null}, "structure": {"cell": {"a": 5.977, "c": 11.148}, "sites": [["Pb", "4d", 0, 0.5, 0.25], ["U", "2a", 0, 0, 0], ["F", "16m", 0.2183, 0.2183, 0.123]], "relaxed_in": "r²SCAN+U (U = 1 eV on uranium)", "starting_structure": "a calculated one, made by putting other elements into a structure from the Materials Project or the Crystallography Open Database and relaxing it with the learned potential PET-OMat"}, "ground_state": {"method": "r²SCAN+U", "program": "dft", "energy_above_hull_meV_per_atom": 60, "magnetic_order": "ferromagnetic", "kind_of_order_is_decided_in_this_method": false}, "notes_on_the_results": {"notes": ["Because of the f moments of U, none of the figures below is given as a value.", "They are fitted to E = −Σ J e·e over pairs of unit vectors, so a positive J favours parallel spins. There are 3 couplings, out to 8.5 Å, which take in those of longer bonds. They have as many terms as there are energies, so nothing tests the fit. The spins are U 2.0 μB, by the orders' net moments. Spin–orbit coupling is left out, and the functional describes the f moments of U badly, so what follows may be far from the truth.", "No coupling reaches 0.01 meV, so its spins are as good as free, and there are no values.", "The remaining notes are on the crystal's structure and ground state.", "The crystal lies 60 meV per atom above another structure of this formula, one from Alexandria in space group C2/m.", "The magnetic order is undecided, since the lowest states are too close to rank with confidence.", "The gap depends on the order: in r²SCAN+U and on the same k-points, another state, with opposed spins and no net moment, has a gap that is 0.13 eV wider.", "An order of the f orbitals strains the crystal by up to 1.1% and shifts atoms by up to 0.03 Å, which is averaged out in the structure that is given."]}, "run_times": {"this_property": ["r²SCAN+U single point, 2 runs (22 atoms, 30 k-points, spin-polarised): 18 to 30 s each on 16 vCPUs.", "r²SCAN+U single point, 4 runs (22 atoms, spin-polarised): from 57 s (36 k-points) to 83 s (32 k-points) on 4 vCPUs (Intel Xeon), summing to 4.8 min.", "Together these used 32 vCPU-minutes."]}}